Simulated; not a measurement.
{"formula": "BaMgZn2Si2", "space_group": "P-3m1", "property": "electric field gradients and quadrupole couplings", "method": {"name": "r²SCAN", "program": "dft", "known_error": "In our tests on 74 crystals, 83 quadrupole couplings of various elements lay typically 10% from the measured ones, and within 25% four times in five, though small ones can be far off."}, "notes": ["The gradients are for atoms at rest. Vzz is the tensor's principal value of largest size. A coupling is the size of eQVzz/h, for the isotope's tabulated quadrupole moment Q (Stone, IAEA, INDC(NDS)-0833, 2021)."], "caution": "Some of these results are doubtful; see the notes after them.", "values": {"sites": {"Ba": {"Vzz_1e21_V_per_m2": -4.53, "asymmetry": 0.0, "isotope": "137Ba", "quadrupole_coupling_size_MHz": 25.9, "highest_NQR_line_MHz": 12.9}, "Mg": {"Vzz_1e21_V_per_m2": 0.08, "asymmetry": 0.0, "isotope": "25Mg", "quadrupole_coupling_size_MHz": 0.364, "highest_NQR_line_MHz": 0.109}, "Zn": {"Vzz_1e21_V_per_m2": 8.73, "asymmetry": 0.0, "Vzz_axis": "along c", "isotope": "67Zn", "quadrupole_coupling_size_MHz": 25.7, "highest_NQR_line_MHz": 7.72}, "Si": {"Vzz_1e21_V_per_m2": 0.11, "asymmetry": 0.0}}}, "structure": {"cell": {"a": 4.252, "c": 8.154}, "sites": [["Ba", "1a", 0, 0, 0], ["Mg", "1b", 0, 0, 0.5], ["Zn", "2d", "1/3", "2/3", 0.3221], ["Si", "2d", "1/3", "2/3", 0.7151]], "relaxed_in": "r²SCAN", "starting_structure": "a calculated one from the Alexandria database"}, "ground_state": {"method": "r²SCAN", "program": "dft", "energy_above_hull_meV_per_atom": 52, "magnetic_order": "none"}, "notes_on_the_results": {"notes": ["At Ba, Mg and Si, a coarser mesh of k-points may change the gradient by up to a quarter, or by 0.04 × 10²¹ V/m² where it is small."]}, "run_times": {"this_property": ["r²SCAN single point with electric field gradients (6 atoms, 3,630 k-points): 11 s on 16 vCPUs (AMD EPYC).", "r²SCAN single point with electric field gradients (6 atoms, 1,800 k-points): 21 s on 4 vCPUs (AMD EPYC).", "Together these used 4.3 vCPU-minutes."]}}